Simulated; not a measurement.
{"formula": "TlClO3", "space_group": "R3m", "property": "spin–orbit splittings at the band edges", "method": {"name": "r²SCAN with spin–orbit coupling", "program": "dft", "known_error": "In our tests on 11 semiconductors with no atom heavier than tellurium, r²SCAN's split-off energies were typically 5% under the measured ones (in Carrier and Wei, arXiv:cond-mat/0403409), while its gaps are usually too narrow, and its spin splittings have had only one test against measurement (Sakano et al., arXiv:1205.3005)."}, "notes": ["The bands, and so the gap, were made self-consistent with spin–orbit coupling, with no atom moved.", "Coordinates of k are in the reciprocal axes of the conventional cell.", "The remaining notes are on the crystal's structure and ground state.", "The gap in r²SCAN is typically 20 to 30% too narrow, by our tests.", "With spin–orbit coupling a gap in r²SCAN is usually too narrow, so it needn't be nearer the real one than the gap without."], "values": {"r²SCAN_gap_without_the_coupling_eV": 4.86, "r²SCAN_gap_with_the_coupling_eV": 4.59, "valence_top_at": "near k = (0, 0, 1)", "conduction_bottom_at": "near k = (0.44, 0, 0.61)", "valence_spin_splitting_meV": 0, "conduction_spin_splitting_meV": 34, "conduction_spin_splitting_coefficient_α_eV_Å": 0.17}, "structure": {"cell": {"a": 6.049, "c": 8.096}, "sites": [["Tl", "3a", 0, 0, 0], ["Cl", "3a", 0, 0, 0.4765], ["O", "9b", 0.1321, 0.8679, 0.4059]], "relaxed_in": "r²SCAN", "starting_structure": "a calculated one from the Materials Project"}, "ground_state": {"method": "r²SCAN", "program": "dft", "energy_above_hull_meV_per_atom": 174, "magnetic_order": "none"}, "notes_on_the_results": {"notes": ["Without the coupling, neither edge is a threefold level that lies clear of the other bands, so no split-off energy is given.", "Spins at the valence edge: the band's two branches lie within 1 meV of each other. The edge is a valley away from the k-points at which time reversal makes them meet, so it has no linear coefficient.", "Spins at the conduction edge: the band's two branches lie 34 meV apart. The edge lies 0.109 Å⁻¹ from the zone-boundary point k = (0.5, 0, 0.5), where time reversal makes them meet, and 4.5 meV lower than the band there. Near that point they part by 2αk, with a linear coefficient α of 0.17 eV Å along [2 1 −2] and next to nothing across it. The spins keep mostly to one axis, along [0 1 0]. Their component along it makes up 99% of their squared length, with each direction of k weighted by its splitting squared. The points that are equivalent to it, or nearly, have other axes, and over them all the share is 50%. Rashba's pattern makes up 52% of the spins' squared length, with the same weights."]}, "run_times": {"this_property": ["r²SCAN+SOC single point with band energies (5 atoms, 108 k-points, with a search for the band edges over many further k-points): 7 s on 16 vCPUs (AMD EPYC)."]}}